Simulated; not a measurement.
{"formula": "CsSbSe2", "space_group": "P2_1/c", "property": "relaxed structure and ground state", "method": {"name": "LAK", "program": "VASP 6.6.1", "in_general": "The crystal is relaxed with density functional theory in VASP, a plane-wave PAW code, using LAK, a meta-GGA functional, with spin. DFT starts from a learned potential's guess (PET-MAD or PET-OMat) where that lies near the starting structure, and from the starting structure too where the guess goes far. A few collinear magnetic orders are tried wherever a moment survives, and the relaxation keeps the starting symmetry unless such an order lowers it. All this is at 0 K, for perfectly ordered crystals, without zero-point energy, spin–orbit coupling, a Hubbard U or long-range dispersion forces. VASP gives the energies, forces and stresses, and our own optimiser moves the atoms and the cell, with the stress corrected for the finite cutoff."}, "structure": {"cell": {"a": 16.503, "b": 10.332, "c": 7.444, "beta": 98.66}, "sites": [["Cs", "4e", 0.1737, 0.0717, 0.221], ["Cs", "4e", 0.3254, 0.5716, 0.2727], ["Sb", "4e", 0.0547, 0.6552, 0.177], ["Sb", "4e", 0.4449, 0.1535, 0.3149], ["Se", "4e", 0.1038, 0.0769, 0.7034], ["Se", "4e", 0.1554, 0.7504, 0.9659], ["Se", "4e", 0.345, 0.249, 0.0267], ["Se", "4e", 0.3946, 0.5776, 0.7917]], "relaxed_in": "LAK", "starting_structure": "a measured one from the Crystallography Open Database", "before_relaxation": {"space_group": "P2_1/c", "cell": {"a": 15.47, "b": 10.161, "c": 7.422, "beta": 102.07}, "sites": [["Cs", "4e", 0.1638, 0.061, 0.2057], ["Cs", "4e", 0.3268, 0.5705, 0.2808], ["Sb", "4e", 0.0443, 0.6689, 0.1373], ["Sb", "4e", 0.4498, 0.1643, 0.3532], ["Se", "4e", 0.0854, 0.0627, 0.7108], ["Se", "4e", 0.1523, 0.7426, 0.9416], ["Se", "4e", 0.3315, 0.2482, 0.0303], ["Se", "4e", 0.4061, 0.5771, 0.8084]]}}, "values": {"volume_Å3_per_atom": 39.21, "density_g_per_cm3": 4.37, "formation_energy_eV_per_atom": -0.827, "band_gap_eV": 1.65, "least_direct_gap_eV": 1.76, "magnetic_order": "none"}, "measured": ["Measured at an unlisted temperature: a = 15.470 Å, b = 10.161 Å, c = 7.422 Å and β = 102.07° (Doklady Akademii Nauk SSSR 252, 872, 1980; COD 1540205). The relaxed volume is 10.0% larger. In the measured cell, the relaxed fractional coordinates put the farthest atom 0.34 Å from its measured place."], "notes_on_the_results": {"notes": ["Relaxed CsSbSe₂: space group P2_1/c, 32 atoms in the primitive cell, 39.21 Å³ per atom, 4.37 g/cm³", "Neighbours: Cs1 and Cs2 have 8 Se at 3.80 to 3.93 Å. Sb1 and Sb2 have 3 Se at 2.53 to 2.70 Å [SbSe₃ trigonal pyramid]. Se1 and Se4 have 1 Sb at 2.53 Å and 4 Cs at 3.80 to 3.93 Å. Se2 and Se3 have 2 Sb at 2.64 to 2.70 Å (104 to 105° apart) and 4 Cs at 3.80 to 3.84 Å.", "The strongest bonds, judged by their lengths, form a three-dimensional network only if contacts that aren't among the neighbours above are counted too, of which the shortest is Cs–Sb at 4.03 Å.", "DFT ends in this structure both from the starting structure and from a learned potential's guess.", "Formation energy: −0.827 eV per atom, from bcc Cs (space group Im-3m), rhombohedral Sb (space group R-3m) and trigonal Se (space group P3_121).", "Magnetism: no moments survive from a start with parallel spins.", "Band gap (LAK): 1.65 eV, indirect, from a point near k = (0, 0, 0.25) to a point near k = (0.35, 0, 0). At their nearest, the two edges' k-points lie 0.23 Å⁻¹ apart. The least direct gap is 1.76 eV, at Γ. Here k is in the reciprocal axes of the conventional cell."]}, "run_times": {"this_calculation": ["The learned potential PET-MAD, first guess at the structure, which DFT may not use (32 atoms): 12 s on 4 vCPUs (AMD EPYC).", "VASP, LAK single point, 2 runs (32 atoms, 4 k-points, spin-polarised, light settings): 8.6 to 9.4 min each on 16 vCPUs (Intel Xeon).", "The learned potential PET-OMat, finite-difference Hessian to precondition DFT's relaxation, 5 runs (32 atoms): 11 to 19 s each on 4 vCPUs (AMD EPYC), summing to 72 s.", "VASP, LAK relaxation, 5 runs (32 atoms): from 25 min (4 k-points, 5 steps) to 1.7 h (16 k-points, 7 steps) on 16 vCPUs, summing to 5.1 h.", "VASP, LAK single point with band energies (32 atoms, 12 k-points, bands at 69 k-points): 80 min on 16 vCPUs (AMD EPYC).", "Together these used 108 vCPU-hours."]}}